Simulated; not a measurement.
{"formula": "Na2VPN4", "space_group": "I-4", "property": "orbital make-up of the electronic states", "method": {"name": "r²SCAN, with Löwdin's projections of the states", "program": "our DFT code", "known_error": "In our tests on 61 crystals, our DFT code and VASP agreed within 0.05 eV on a centre and 1 point on a share nine times in ten, but another choice of orbitals often changes a share by 10 to 60% of itself, and typically moves a centre by 0.1 eV, or by 0.3 for an early metal's d and 0.7 for a metal's p."}, "notes": ["Our DFT code projects the states on free atoms' orbitals, made orthogonal by Löwdin's method, and our own script averages over energy, so counts and shares are approximate.", "A shell's centre is the mean energy of the middle 80% of its filled states, over all its element's atoms, and its marks are the means around their 10% and 90% points. Its count includes its share of the bonds, so a formally empty shell has one too.", "What a shell has below the lowest energy that is counted, as in the 2s bands of N, O and F, is left out, so its count can be short.", "Energies are from the valence-band top, and states are counted down to −12 eV. A shell may have gaps between its marks, so its centre is a mean and needn't be a level. Weight in a distant band can pull a mark far out, and the centre too.", "The shares of the highest filled and the lowest empty state are means over any states that are degenerate with them. Those within 0.3 eV can differ, since a flatter band nearby can outweigh that state.", "The rest of the states lies in shells that aren't named, such as most elements' outer s, or in no orbital, as between the atoms. Most metals' empty p shells aren't projected on, so their neighbours' counts and shares take in part of that weight.", "The remaining notes are on the crystal's structure and ground state.", "The gap in r²SCAN is typically 20 to 30% too narrow, by our tests."], "values": {"filled_shells": {"V 3d": {"electrons_per_atom": 3.2, "centre_eV": -3.23, "lower_mark_eV": -5.8, "upper_mark_eV": -1.1}, "P 3p": {"electrons_per_atom": 1.1, "centre_eV": -5.13, "lower_mark_eV": -5.4, "upper_mark_eV": -3.5}, "N 2p": {"electrons_per_atom": 4.3, "centre_eV": -2.66, "lower_mark_eV": -5.7, "upper_mark_eV": -0.4}}, "shares_within_0.3_eV_of_the_valence_band_top_percent": {"N 2p": 92, "V 3d": 3, "the rest": 4}, "shares_within_0.3_eV_of_the_conduction_band_bottom_percent": {"V 3d": 72, "N 2p": 15, "P 3p": 3, "the rest": 11}, "shares_of_the_highest_filled_state_percent": {"N 2p": 96, "the rest": 3}, "shares_of_the_lowest_empty_state_percent": {"V 3d": 69, "N 2p": 15, "the rest": 15}}, "structure": {"cell": {"a": 5.077, "c": 7.673}, "sites": [["Na", "2a", 0, 0, 0], ["Na", "2c", 0, 0.5, 0.25], ["V", "2b", 0, 0, 0.5], ["P", "2d", 0, 0.5, 0.75], ["N", "8g", 0.1269, 0.2648, 0.6302]], "relaxed_in": "r²SCAN", "starting_structure": "a calculated one from the Open Quantum Materials Database"}, "ground_state": {"method": "r²SCAN", "program": "our DFT code", "energy_above_hull_meV_per_atom": 10, "magnetic_order": "none"}, "run_times": {"this_property": ["Our DFT code, r²SCAN single point with density of states (8 atoms, 7×7×7 k-mesh, 15×15×15 k-mesh for the density of states): 19 s on 16 vCPUs (Intel Xeon)."]}}